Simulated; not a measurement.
{"subject": "A step of wet etching: the Si–N bond of Si(NH₂)₂(OH)–NHSiH₃, attacked in water by acetic acid, with 3 further water molecules", "context": "The cluster is a free molecule that stands for one site of silicon nitride, with no lattice to hold it. The etchant is met in etchants and developers with acetic acid. Clusters and etchants are crossed systematically, so this needn't be a workable etch, and one step's rate isn't a film's etch rate.", "cluster_smiles": "N[Si:1](N)(O)[NH:2][SiH3]", "etchant_smiles": "[OH:3]C(C)=O", "numbered_atoms": "1 is the centre, 2 leaves it, and 3 or an atom like it attacks. Protons on N, O, S and halogens are free to move, so the names are of the starting forms.", "total_charge": 0, "method": {"search": "A learned potential (OrbMol-v2), with a correction for the solvent that we fitted to DFT, searched at random for the complexes, intermediates and saddles, with protons passing directly or by way of the other molecules. It kept only paths on which the named etchant breaks the named bond, though a water may bind the centre too, and which leave the cluster's other bonds whole. So an attack by another of the molecules, on another bond or on a capping group may be faster. Most of that search ran on a quicker network that we taught to copy the potential, which then refined the lowest. All structures are closed shells, so no path by way of radicals, or of the solid's own electrons and holes, was searched.", "structures_and_vibrations": "B3LYP-D4 in PySCF, in a C-PCM continuum of water with SMD's radii (but at least 2 Å for metals), then converged the lowest candidates, followed each saddle downhill to both its ends by relaxations in short steps, and gave the vibrations, by differences of its forces. Its basis is def2-SVP on H to F, and def2-TZVP on heavier atoms without the main groups' f functions, with diffuse functions on N, chalcogens and halogens. Every structure, vibration and energy here is from DFT or beyond. ", "energies": "Final energies are single points by PySCF, in the def2-TZVPD basis with density fitting, in SMD's continuum of water at 25 °C, with SMD18's radii for Br and I and at least 2 Å for each metal. Elements past Kr have def2's scalar-relativistic core potentials, and there is no other relativity, no spin–orbit coupling and no counterpoise correction. The second continuum is C-PCM, with 1.2 times the van der Waals radii (1.32 Å for H, and at least 2.4 Å for metals) and no surface tensions. The values in a vacuum are on the same structures. There most ions with two or more negative charges don't bind their last electrons, which only the basis holds in. CCSD(T) is a composite estimate of its basis limit in a vacuum, with ωB97M-V's solvation energy added: Hartree–Fock in quadruple zeta, MP2's correlation extrapolated from triple and quadruple zeta (both by PySCF), and Psi4's DLPNO-CCSD(T) less its local MP2 in triple zeta, with its normal cut-offs, but for a tight one on pairs and looser ones on triples. The bases are jun-cc-pV(n+d)Z for H, B to F and Al to Cl, cc-pwCVnZ for the d block, and aug-cc-pwCVnZ less its highest diffuse shell for the heavier p block, with core potentials from Cu on. The d block's outer cores and the heavier p block's d shells are correlated, and other cores are frozen. On 14 small reactions of ours, the local approximation was 0.014 eV (0.6% of their mean size) from canonical CCSD(T) on average, and at most 0.04 eV (3%), and bound every complex a little too weakly.", "charges_and_bond_orders": "Charges, Wiberg's bond orders (both in intrinsic atomic orbitals) and frontier levels are ωB97M-V's in SMD. Atoms are numbered by their lines in that point's own structure, and angles are in degrees.", "free_energies": "A free energy adds to each method's energy the zero-point and thermal terms of a rigid rotor and harmonic oscillator, with Grimme's free-rotor entropy for soft modes, at 1 mol/L. Each state is the lowest arrangement that was found for it, with no symmetry number or entropy of conformers, so values are for one bond. Changes of conformer and of hydrogen bonds, the moves of protons away from an intermediate's centre or within the reactants' and products' complexes, and a metal's uptake of water are all taken to be fast.", "barriers_and_rates": "The barrier is the largest rise in free energy along the path, from the separate reactants, their complex, or any intermediate that is reached before that rise's top. B3LYP-D4, with estimated thermal terms, judges which minima off the path are so reached. But where such a minimum seemed deep enough to raise the barrier, and its way in lay within about 30 kJ/mol of that top, ωB97M-V at 25 °C settles it for all methods. Every method's barrier is along the path that is lowest by ωB97M-V, which needn't be its own lowest. Rates are Eyring's, with no tunnelling or recrossing. The continuum is that of pure water at 25 °C at every temperature, which is a rough stand-in for a hot or concentrated bath, and its own entropy is counted in the energy. Bringing molecules together costs a gas's entropy here, so a barrier from the separate reactants probably grows too fast with temperature, by roughly 15 kJ/mol in 100 K, and these rates give no reliable activation energy."}, "known_errors": "These calculations missed their check against measurements, in every method. On 31 measured rates of molecules in water, ωB97M-V's barriers are 13 kJ/mol (17%) off on average, which is over a hundredfold in rate. It orders 49 of 53 clearly different pairs of molecules' rates rightly, but its differences are about as far off as the measured ones are large. Against 19 etch rates of Si, Ge and their compounds, each taken as one site's barrier, it's 27 kJ/mol (30%) off, and orders only 16 of 21 clear pairs rightly, so it doesn't predict selectivities. Its 22 activation energies are 30 kJ/mol (51%) too low on average. No molecule tested an oxidation, fluoride's attack on Si, or any bond of Si or Ge but Si–O, and nothing tested HfO₂, ZrO₂, a low-k film or any III–V compound but AlN. For Si–N bonds, ωB97M-V's barriers are 38 kJ/mol (40%) too low on average against six etch rates of silicon nitride, and they wrongly make it faster than silica in dilute HF. In our own tests, three new searches in place of the one, with an earlier and less thorough way of following them up, moved 102 barriers by 4 kJ/mol (6%) on average, 13 of them by over 10, and by at most 26. Converging and vibrating the structures again in a triple-zeta basis on every atom moved 21 smaller cases' barriers by 1.2 kJ/mol (1.4%) on average, and by at most 4. The forces leave out the grid's response. Adding it, on a finer grid, moved 34 structures' free energies by 0.3 kJ/mol on average (0.4% of a typical barrier), and by at most 3.", "separate_reactants": {"about": "The zero of every level is the cluster alone at 1 mol/L, and the etchant together with its waters at 1 mol/L, each in the continuum.", "cluster": {"centre": "Si2", "centre's_charge": 1.8, "centre's_neighbours": [{"atoms": "Si2–N5", "group": "NH(Si), which leaves", "length_ang": 1.723, "bond_order": 0.75, "charge": -1.21, "hydrogen_bonds_accepted": 0}, {"atoms": "Si2–N1", "group": "NH₂", "length_ang": 1.705, "bond_order": 0.84, "charge": -1.05, "hydrogen_bonds_accepted": 0, "angle_from_the_leaving_atom": 107}, {"atoms": "Si2–N3", "group": "NH₂", "length_ang": 1.713, "bond_order": 0.81, "charge": -1.06, "hydrogen_bonds_accepted": 0, "angle_from_the_leaving_atom": 121}, {"atoms": "Si2–O4", "group": "OH", "length_ang": 1.667, "bond_order": 0.7, "charge": -0.92, "hydrogen_bonds_accepted": 0, "angle_from_the_leaving_atom": 100}], "highest_filled_eV": -9.376, "lowest_empty_eV": 0.776}, "etchant_with_its_waters": {"molecules": "C₂H₄O₂ + 3 H₂O", "highest_filled_eV": -10.681}}, "mechanism": "associative: the centre takes a new group, and the bond breaks afterwards", "lowest_path_found": [{"point": "the reactants' complex", "molecules": "Si₂H₁₀N₃O⁺ + C₂H₃O₂⁻ + 3 H₂O", "free_energy_at_25_C_kJ_per_mol": {"ωB97M-V": 6.4, "PBE0-D3(BJ)": -3.7, "r²SCAN-D4": -4.2, "LC-ωPBE-D3(BJ)": 3.0, "ωB97M-V in C-PCM": 14.2}, "energy_without_thermal_terms_by_ωB97M-V_kJ_per_mol": -56.1, "centre": "Si2", "centre's_charge": 1.82, "centre's_neighbours": [{"atoms": "Si2–N5", "group": "NH(Si), which leaves", "length_ang": 1.696, "bond_order": 0.83, "charge": -1.19, "hydrogen_bonds_accepted": 0}, {"atoms": "Si2–N1", "group": "NH₂", "length_ang": 1.69, "bond_order": 0.88, "charge": -1.05, "hydrogen_bonds_accepted": 0, "angle_from_the_leaving_atom": 111}, {"atoms": "Si2–N3", "group": "NH₃", "length_ang": 1.832, "bond_order": 0.55, "charge": -0.81, "hydrogen_bonds_accepted": 0, "angle_from_the_leaving_atom": 111}, {"atoms": "Si2–O4", "group": "OH", "length_ang": 1.627, "bond_order": 0.78, "charge": -0.92, "hydrogen_bonds_accepted": 1, "angle_from_the_leaving_atom": 107}]}, {"point": "saddle 1", "what": "Between the two ends of its descents, Si2–O11 forms.", "unstable_mode_per_cm": "130i", "that_mode_mostly_changes": ["Si2–O11"], "free_energy_at_25_C_kJ_per_mol": {"ωB97M-V": 38.9, "PBE0-D3(BJ)": 37.5, "r²SCAN-D4": 33.5, "LC-ωPBE-D3(BJ)": 36.5, "ωB97M-V in C-PCM": 53.7}, "energy_without_thermal_terms_by_ωB97M-V_kJ_per_mol": -28.4, "centre": "Si2", "centre's_charge": 1.78, "centre's_neighbours": [{"atoms": "Si2–N5", "group": "NH(Si), which leaves", "length_ang": 1.713, "bond_order": 0.78, "charge": -1.19, "hydrogen_bonds_accepted": 0}, {"atoms": "Si2–N1", "group": "NH₂", "length_ang": 1.691, "bond_order": 0.89, "charge": -1.03, "hydrogen_bonds_accepted": 0, "angle_from_the_leaving_atom": 122}, {"atoms": "Si2–N3", "group": "NH₃", "length_ang": 1.906, "bond_order": 0.49, "charge": -0.76, "hydrogen_bonds_accepted": 0, "angle_from_the_leaving_atom": 99}, {"atoms": "Si2–O4", "group": "OH", "length_ang": 1.638, "bond_order": 0.75, "charge": -0.92, "hydrogen_bonds_accepted": 1, "angle_from_the_leaving_atom": 112}, {"atoms": "Si2–O11", "group": "OH₂", "length_ang": 2.373, "bond_order": 0.19, "charge": -0.76, "hydrogen_bonds_accepted": 0, "angle_from_the_leaving_atom": 84}]}, {"point": "intermediate 1", "what": "an adduct", "molecules": "Si₂H₁₂N₃O₂⁺ + C₂H₃O₂⁻ + 2 H₂O", "free_energy_at_25_C_kJ_per_mol": {"ωB97M-V": 11.4, "PBE0-D3(BJ)": 4.8, "r²SCAN-D4": 0.2, "LC-ωPBE-D3(BJ)": 3.8, "ωB97M-V in C-PCM": 27.1}, "energy_without_thermal_terms_by_ωB97M-V_kJ_per_mol": -65.5, "centre": "Si2", "centre's_charge": 1.77, "centre's_neighbours": [{"atoms": "Si2–N5", "group": "NH(Si), which leaves", "length_ang": 1.73, "bond_order": 0.76, "charge": -1.19, "hydrogen_bonds_accepted": 0}, {"atoms": "Si2–N1", "group": "NH₂", "length_ang": 1.744, "bond_order": 0.75, "charge": -1.01, "hydrogen_bonds_accepted": 1, "angle_from_the_leaving_atom": 120}, {"atoms": "Si2–N3", "group": "NH₃", "length_ang": 1.979, "bond_order": 0.43, "charge": -0.76, "hydrogen_bonds_accepted": 0, "angle_from_the_leaving_atom": 91}, {"atoms": "Si2–O4", "group": "OH", "length_ang": 1.67, "bond_order": 0.72, "charge": -0.92, "hydrogen_bonds_accepted": 0, "angle_from_the_leaving_atom": 119}, {"atoms": "Si2–O11", "group": "OH₂", "length_ang": 1.852, "bond_order": 0.44, "charge": -0.73, "hydrogen_bonds_accepted": 0, "angle_from_the_leaving_atom": 90}]}, {"point": "saddle 2", "what": "Between the two ends of its descents, H32 moves from O11 to O7.", "unstable_mode_per_cm": "731i", "that_mode_mostly_changes": ["O11–H32", "O7–H32"], "free_energy_at_25_C_kJ_per_mol": {"ωB97M-V": 21.4, "PBE0-D3(BJ)": 12.9, "r²SCAN-D4": 7.2, "LC-ωPBE-D3(BJ)": 14.5, "ωB97M-V in C-PCM": 27.8}, "energy_without_thermal_terms_by_ωB97M-V_kJ_per_mol": -45.2, "centre": "Si2", "centre's_charge": 1.77, "centre's_neighbours": [{"atoms": "Si2–N5", "group": "NH(Si), which leaves", "length_ang": 1.732, "bond_order": 0.77, "charge": -1.18, "hydrogen_bonds_accepted": 0}, {"atoms": "Si2–N1", "group": "NH₂", "length_ang": 1.745, "bond_order": 0.77, "charge": -1.0, "hydrogen_bonds_accepted": 1, "angle_from_the_leaving_atom": 125}, {"atoms": "Si2–N3", "group": "NH₃", "length_ang": 1.875, "bond_order": 0.51, "charge": -0.78, "hydrogen_bonds_accepted": 0, "angle_from_the_leaving_atom": 116}, {"atoms": "Si2–O4", "group": "OH", "length_ang": 1.748, "bond_order": 0.58, "charge": -0.94, "hydrogen_bonds_accepted": 0, "angle_from_the_leaving_atom": 93}, {"atoms": "Si2–O11", "group": "OH", "length_ang": 1.844, "bond_order": 0.47, "charge": -0.82, "hydrogen_bonds_accepted": 1, "angle_from_the_leaving_atom": 90}], "other_changing_bonds": [{"atoms": "O7–H32", "length_ang": 1.196, "bond_order": 0.43}, {"atoms": "O11–H32", "length_ang": 1.226, "bond_order": 0.4}]}, {"point": "intermediate 2", "what": "an adduct", "molecules": "Si₂H₁₁N₃O₂ + C₂H₄O₂ + 2 H₂O", "free_energy_at_25_C_kJ_per_mol": {"ωB97M-V": -7.0, "PBE0-D3(BJ)": -11.1, "r²SCAN-D4": -14.9, "LC-ωPBE-D3(BJ)": -11.9, "ωB97M-V in C-PCM": -0.2}, "energy_without_thermal_terms_by_ωB97M-V_kJ_per_mol": -78.0, "centre": "Si2", "centre's_charge": 1.77, "centre's_neighbours": [{"atoms": "Si2–N5", "group": "NH(Si), which leaves", "length_ang": 1.738, "bond_order": 0.75, "charge": -1.18, "hydrogen_bonds_accepted": 0}, {"atoms": "Si2–N1", "group": "NH₂", "length_ang": 1.776, "bond_order": 0.69, "charge": -0.98, "hydrogen_bonds_accepted": 1, "angle_from_the_leaving_atom": 119}, {"atoms": "Si2–N3", "group": "NH₃", "length_ang": 2.001, "bond_order": 0.42, "charge": -0.77, "hydrogen_bonds_accepted": 0, "angle_from_the_leaving_atom": 88}, {"atoms": "Si2–O4", "group": "OH", "length_ang": 1.697, "bond_order": 0.66, "charge": -0.88, "hydrogen_bonds_accepted": 1, "angle_from_the_leaving_atom": 120}, {"atoms": "Si2–O11", "group": "OH", "length_ang": 1.746, "bond_order": 0.58, "charge": -0.94, "hydrogen_bonds_accepted": 0, "angle_from_the_leaving_atom": 94}]}, {"point": "saddle 3", "what": "Between the two ends of its descents, H23 moves from O10 to N1.", "unstable_mode_per_cm": "822i", "that_mode_mostly_changes": ["N1–H23", "O10–H23"], "free_energy_at_25_C_kJ_per_mol": {"ωB97M-V": -8.0, "PBE0-D3(BJ)": -16.1, "r²SCAN-D4": -21.4, "LC-ωPBE-D3(BJ)": -15.5, "ωB97M-V in C-PCM": 0.5}, "energy_without_thermal_terms_by_ωB97M-V_kJ_per_mol": -72.3, "note": "By ωB97M-V, with the thermal terms, it lies under a neighbouring minimum, and so is no barrier from that side.", "centre": "Si2", "centre's_charge": 1.78, "centre's_neighbours": [{"atoms": "Si2–N5", "group": "NH(Si), which leaves", "length_ang": 1.733, "bond_order": 0.76, "charge": -1.18, "hydrogen_bonds_accepted": 0}, {"atoms": "Si2–N1", "group": "NH₂", "length_ang": 1.804, "bond_order": 0.63, "charge": -0.92, "hydrogen_bonds_accepted": 1, "angle_from_the_leaving_atom": 118}, {"atoms": "Si2–N3", "group": "NH₃", "length_ang": 1.989, "bond_order": 0.43, "charge": -0.78, "hydrogen_bonds_accepted": 0, "angle_from_the_leaving_atom": 89}, {"atoms": "Si2–O4", "group": "OH", "length_ang": 1.691, "bond_order": 0.68, "charge": -0.88, "hydrogen_bonds_accepted": 1, "angle_from_the_leaving_atom": 122}, {"atoms": "Si2–O11", "group": "OH", "length_ang": 1.741, "bond_order": 0.59, "charge": -0.94, "hydrogen_bonds_accepted": 0, "angle_from_the_leaving_atom": 94}], "other_changing_bonds": [{"atoms": "N1–H23", "length_ang": 1.357, "bond_order": 0.37}, {"atoms": "O10–H23", "length_ang": 1.169, "bond_order": 0.47}]}, {"point": "intermediate 3", "what": "an adduct", "molecules": "Si₂H₁₂N₃O₂⁺ + C₂H₃O₂⁻ + 2 H₂O", "free_energy_at_25_C_kJ_per_mol": {"ωB97M-V": -39.4, "PBE0-D3(BJ)": -44.8, "r²SCAN-D4": -49.7, "LC-ωPBE-D3(BJ)": -45.1, "ωB97M-V in C-PCM": -27.9}, "energy_without_thermal_terms_by_ωB97M-V_kJ_per_mol": -111.9, "centre": "Si2", "centre's_charge": 1.79, "centre's_neighbours": [{"atoms": "Si2–N5", "group": "NH(Si), which leaves", "length_ang": 1.732, "bond_order": 0.77, "charge": -1.19, "hydrogen_bonds_accepted": 0}, {"atoms": "Si2–N1", "group": "NH₃", "length_ang": 1.966, "bond_order": 0.45, "charge": -0.78, "hydrogen_bonds_accepted": 0, "angle_from_the_leaving_atom": 92}, {"atoms": "Si2–N3", "group": "NH₃", "length_ang": 1.978, "bond_order": 0.43, "charge": -0.76, "hydrogen_bonds_accepted": 0, "angle_from_the_leaving_atom": 90}, {"atoms": "Si2–O4", "group": "OH", "length_ang": 1.655, "bond_order": 0.75, "charge": -0.94, "hydrogen_bonds_accepted": 0, "angle_from_the_leaving_atom": 122}, {"atoms": "Si2–O11", "group": "OH", "length_ang": 1.664, "bond_order": 0.7, "charge": -0.93, "hydrogen_bonds_accepted": 1, "angle_from_the_leaving_atom": 119}]}, {"point": "saddle 4", "what": "Between the two ends of its descents, Si2–O10 forms.", "unstable_mode_per_cm": "88i", "that_mode_mostly_changes": ["Si2–O10"], "free_energy_at_25_C_kJ_per_mol": {"ωB97M-V": 3.9, "PBE0-D3(BJ)": 6.2, "r²SCAN-D4": -1.1, "LC-ωPBE-D3(BJ)": 1.0, "ωB97M-V in C-PCM": 15.8}, "energy_without_thermal_terms_by_ωB97M-V_kJ_per_mol": -72.4, "centre": "Si2", "centre's_charge": 1.78, "centre's_neighbours": [{"atoms": "Si2–N5", "group": "NH(Si), which leaves", "length_ang": 1.752, "bond_order": 0.73, "charge": -1.18, "hydrogen_bonds_accepted": 0}, {"atoms": "Si2–N1", "group": "NH₃", "length_ang": 1.969, "bond_order": 0.44, "charge": -0.75, "hydrogen_bonds_accepted": 0, "angle_from_the_leaving_atom": 90}, {"atoms": "Si2–N3", "group": "NH₃", "length_ang": 1.975, "bond_order": 0.44, "charge": -0.76, "hydrogen_bonds_accepted": 0, "angle_from_the_leaving_atom": 90}, {"atoms": "Si2–O4", "group": "OH", "length_ang": 1.687, "bond_order": 0.69, "charge": -0.9, "hydrogen_bonds_accepted": 1, "angle_from_the_leaving_atom": 154}, {"atoms": "Si2–O10", "group": "O(C)", "length_ang": 2.608, "bond_order": 0.12, "charge": -0.66, "hydrogen_bonds_accepted": 1, "angle_from_the_leaving_atom": 77}, {"atoms": "Si2–O11", "group": "OH", "length_ang": 1.679, "bond_order": 0.68, "charge": -0.93, "hydrogen_bonds_accepted": 0, "angle_from_the_leaving_atom": 102}], "other_imaginary_modes_counted_as_real_per_cm": ["25i"]}, {"point": "intermediate 4", "what": "an adduct", "molecules": "Si₂C₂H₁₅N₃O₄ + 2 H₂O", "free_energy_at_25_C_kJ_per_mol": {"ωB97M-V": -24.9, "PBE0-D3(BJ)": -20.5, "r²SCAN-D4": -29.6, "LC-ωPBE-D3(BJ)": -29.2, "ωB97M-V in C-PCM": -11.9}, "energy_without_thermal_terms_by_ωB97M-V_kJ_per_mol": -101.0, "centre": "Si2", "centre's_charge": 1.74, "centre's_neighbours": [{"atoms": "Si2–N5", "group": "NH(Si), which leaves", "length_ang": 1.773, "bond_order": 0.66, "charge": -1.19, "hydrogen_bonds_accepted": 0}, {"atoms": "Si2–N1", "group": "NH₃", "length_ang": 1.972, "bond_order": 0.43, "charge": -0.75, "hydrogen_bonds_accepted": 0, "angle_from_the_leaving_atom": 95}, {"atoms": "Si2–N3", "group": "NH₃", "length_ang": 1.976, "bond_order": 0.43, "charge": -0.74, "hydrogen_bonds_accepted": 0, "angle_from_the_leaving_atom": 95}, {"atoms": "Si2–O4", "group": "OH", "length_ang": 1.723, "bond_order": 0.61, "charge": -0.93, "hydrogen_bonds_accepted": 0, "angle_from_the_leaving_atom": 92}, {"atoms": "Si2–O10", "group": "O(C)", "length_ang": 1.989, "bond_order": 0.38, "charge": -0.63, "hydrogen_bonds_accepted": 1, "angle_from_the_leaving_atom": 177}, {"atoms": "Si2–O11", "group": "OH", "length_ang": 1.73, "bond_order": 0.61, "charge": -0.92, "hydrogen_bonds_accepted": 1, "angle_from_the_leaving_atom": 93}]}, {"point": "saddle 5", "what": "Between the two ends of its descents, H28 moves from O12 to N5.", "unstable_mode_per_cm": "854i", "that_mode_mostly_changes": ["O12–H28", "N5–H28"], "free_energy_at_25_C_kJ_per_mol": {"ωB97M-V": 15.1, "PBE0-D3(BJ)": 10.2, "r²SCAN-D4": 0.6, "LC-ωPBE-D3(BJ)": 5.1, "ωB97M-V in C-PCM": 26.9}, "energy_without_thermal_terms_by_ωB97M-V_kJ_per_mol": -64.2, "centre": "Si2", "centre's_charge": 1.74, "centre's_neighbours": [{"atoms": "Si2–N5", "group": "NH₂(Si), which leaves", "length_ang": 1.901, "bond_order": 0.53, "charge": -1.02, "hydrogen_bonds_accepted": 0}, {"atoms": "Si2–N1", "group": "NH₃", "length_ang": 1.951, "bond_order": 0.46, "charge": -0.77, "hydrogen_bonds_accepted": 0, "angle_from_the_leaving_atom": 89}, {"atoms": "Si2–N3", "group": "NH₃", "length_ang": 1.985, "bond_order": 0.44, "charge": -0.76, "hydrogen_bonds_accepted": 0, "angle_from_the_leaving_atom": 88}, {"atoms": "Si2–O4", "group": "OH", "length_ang": 1.73, "bond_order": 0.62, "charge": -0.95, "hydrogen_bonds_accepted": 0, "angle_from_the_leaving_atom": 89}, {"atoms": "Si2–O7", "group": "O(C)", "length_ang": 1.838, "bond_order": 0.46, "charge": -0.64, "hydrogen_bonds_accepted": 0, "angle_from_the_leaving_atom": 86}, {"atoms": "Si2–O11", "group": "OH", "length_ang": 1.725, "bond_order": 0.63, "charge": -0.97, "hydrogen_bonds_accepted": 0, "angle_from_the_leaving_atom": 175}], "other_changing_bonds": [{"atoms": "N5–H28", "length_ang": 1.224, "bond_order": 0.5}, {"atoms": "O12–H28", "length_ang": 1.303, "bond_order": 0.36}]}, {"point": "intermediate 5", "what": "an adduct", "molecules": "Si₂C₂H₁₆N₃O₄⁺ + OH⁻ + H₂O", "free_energy_at_25_C_kJ_per_mol": {"ωB97M-V": 11.5, "PBE0-D3(BJ)": 9.7, "r²SCAN-D4": 0.6, "LC-ωPBE-D3(BJ)": 2.5, "ωB97M-V in C-PCM": 25.9}, "energy_without_thermal_terms_by_ωB97M-V_kJ_per_mol": -73.4, "centre": "Si2", "centre's_charge": 1.75, "centre's_neighbours": [{"atoms": "Si2–N5", "group": "NH₂(Si), which leaves", "length_ang": 1.939, "bond_order": 0.48, "charge": -0.96, "hydrogen_bonds_accepted": 0}, {"atoms": "Si2–N1", "group": "NH₃", "length_ang": 1.918, "bond_order": 0.49, "charge": -0.78, "hydrogen_bonds_accepted": 0, "angle_from_the_leaving_atom": 92}, {"atoms": "Si2–N3", "group": "NH₃", "length_ang": 1.977, "bond_order": 0.45, "charge": -0.75, "hydrogen_bonds_accepted": 0, "angle_from_the_leaving_atom": 178}, {"atoms": "Si2–O4", "group": "OH", "length_ang": 1.734, "bond_order": 0.6, "charge": -0.91, "hydrogen_bonds_accepted": 1, "angle_from_the_leaving_atom": 91}, {"atoms": "Si2–O7", "group": "O(C)", "length_ang": 1.824, "bond_order": 0.49, "charge": -0.65, "hydrogen_bonds_accepted": 0, "angle_from_the_leaving_atom": 89}, {"atoms": "Si2–O11", "group": "OH", "length_ang": 1.719, "bond_order": 0.62, "charge": -0.94, "hydrogen_bonds_accepted": 0, "angle_from_the_leaving_atom": 90}]}, {"point": "saddle 6", "what": "Between the two ends of its descents, H32 moves from N1 to O13.", "unstable_mode_per_cm": "916i", "that_mode_mostly_changes": ["O13–H32", "N1–H32"], "free_energy_at_25_C_kJ_per_mol": {"ωB97M-V": 18.2, "PBE0-D3(BJ)": 13.5, "r²SCAN-D4": 4.6, "LC-ωPBE-D3(BJ)": 7.1, "ωB97M-V in C-PCM": 33.9}, "energy_without_thermal_terms_by_ωB97M-V_kJ_per_mol": -55.0, "centre": "Si2", "centre's_charge": 1.75, "centre's_neighbours": [{"atoms": "Si2–N5", "group": "NH₂(Si), which leaves", "length_ang": 1.974, "bond_order": 0.45, "charge": -0.94, "hydrogen_bonds_accepted": 0}, {"atoms": "Si2–N1", "group": "NH₃", "length_ang": 1.859, "bond_order": 0.56, "charge": -0.86, "hydrogen_bonds_accepted": 0, "angle_from_the_leaving_atom": 93}, {"atoms": "Si2–N3", "group": "NH₃", "length_ang": 1.968, "bond_order": 0.44, "charge": -0.75, "hydrogen_bonds_accepted": 0, "angle_from_the_leaving_atom": 176}, {"atoms": "Si2–O4", "group": "OH", "length_ang": 1.718, "bond_order": 0.64, "charge": -0.96, "hydrogen_bonds_accepted": 0, "angle_from_the_leaving_atom": 91}, {"atoms": "Si2–O7", "group": "O(C)", "length_ang": 1.85, "bond_order": 0.47, "charge": -0.65, "hydrogen_bonds_accepted": 0, "angle_from_the_leaving_atom": 89}, {"atoms": "Si2–O11", "group": "OH", "length_ang": 1.746, "bond_order": 0.57, "charge": -0.88, "hydrogen_bonds_accepted": 1, "angle_from_the_leaving_atom": 90}], "other_changing_bonds": [{"atoms": "N1–H32", "length_ang": 1.237, "bond_order": 0.49}, {"atoms": "O13–H32", "length_ang": 1.281, "bond_order": 0.38}]}, {"point": "intermediate 6", "what": "an adduct", "molecules": "Si₂C₂H₁₅N₃O₄ + 2 H₂O", "free_energy_at_25_C_kJ_per_mol": {"ωB97M-V": 7.3, "PBE0-D3(BJ)": 10.4, "r²SCAN-D4": 2.5, "LC-ωPBE-D3(BJ)": 2.8, "ωB97M-V in C-PCM": 22.5}, "energy_without_thermal_terms_by_ωB97M-V_kJ_per_mol": -81.3, "centre": "Si2", "centre's_charge": 1.74, "centre's_neighbours": [{"atoms": "Si2–N5", "group": "NH₂(Si), which leaves", "length_ang": 2.035, "bond_order": 0.39, "charge": -0.92, "hydrogen_bonds_accepted": 0}, {"atoms": "Si2–N1", "group": "NH₂", "length_ang": 1.811, "bond_order": 0.65, "charge": -0.99, "hydrogen_bonds_accepted": 1, "angle_from_the_leaving_atom": 91}, {"atoms": "Si2–N3", "group": "NH₃", "length_ang": 1.976, "bond_order": 0.43, "charge": -0.75, "hydrogen_bonds_accepted": 0, "angle_from_the_leaving_atom": 175}, {"atoms": "Si2–O4", "group": "OH", "length_ang": 1.727, "bond_order": 0.63, "charge": -0.96, "hydrogen_bonds_accepted": 0, "angle_from_the_leaving_atom": 87}, {"atoms": "Si2–O7", "group": "O(C)", "length_ang": 1.872, "bond_order": 0.44, "charge": -0.65, "hydrogen_bonds_accepted": 0, "angle_from_the_leaving_atom": 88}, {"atoms": "Si2–O11", "group": "OH", "length_ang": 1.738, "bond_order": 0.59, "charge": -0.91, "hydrogen_bonds_accepted": 1, "angle_from_the_leaving_atom": 91}]}, {"point": "saddle 7", "what": "Between the two ends of its descents, Si2–N5 breaks.", "unstable_mode_per_cm": "104i", "that_mode_mostly_changes": ["Si2–N5"], "free_energy_at_25_C_kJ_per_mol": {"ωB97M-V": 11.3, "PBE0-D3(BJ)": 17.4, "r²SCAN-D4": 8.5, "LC-ωPBE-D3(BJ)": 10.4, "ωB97M-V in C-PCM": 25.4}, "energy_without_thermal_terms_by_ωB97M-V_kJ_per_mol": -60.5, "centre": "Si2", "centre's_charge": 1.78, "centre's_neighbours": [{"atoms": "Si2–N5", "group": "NH₂(Si), which leaves", "length_ang": 2.494, "bond_order": 0.18, "charge": -0.97, "hydrogen_bonds_accepted": 0}, {"atoms": "Si2–N1", "group": "NH₃", "length_ang": 1.947, "bond_order": 0.45, "charge": -0.75, "hydrogen_bonds_accepted": 0, "angle_from_the_leaving_atom": 84}, {"atoms": "Si2–N3", "group": "NH₂", "length_ang": 1.771, "bond_order": 0.69, "charge": -1.01, "hydrogen_bonds_accepted": 1, "angle_from_the_leaving_atom": 177}, {"atoms": "Si2–O4", "group": "OH", "length_ang": 1.718, "bond_order": 0.63, "charge": -0.89, "hydrogen_bonds_accepted": 1, "angle_from_the_leaving_atom": 80}, {"atoms": "Si2–O7", "group": "O(C)", "length_ang": 1.831, "bond_order": 0.48, "charge": -0.65, "hydrogen_bonds_accepted": 0, "angle_from_the_leaving_atom": 79}, {"atoms": "Si2–O11", "group": "OH", "length_ang": 1.693, "bond_order": 0.67, "charge": -0.94, "hydrogen_bonds_accepted": 0, "angle_from_the_leaving_atom": 83}]}, {"point": "the products' complex", "molecules": "SiC₂H₁₀N₂O₄ + SiH₅N + 2 H₂O", "free_energy_at_25_C_kJ_per_mol": {"ωB97M-V": -49.1, "PBE0-D3(BJ)": -49.7, "r²SCAN-D4": -56.0, "LC-ωPBE-D3(BJ)": -53.1, "ωB97M-V in C-PCM": -34.1}, "energy_without_thermal_terms_by_ωB97M-V_kJ_per_mol": -116.5, "centre": "Si2", "centre's_charge": 1.8, "centre's_neighbours": [{"atoms": "Si2–N5", "group": "NH₂(Si), which leaves", "length_ang": 3.897, "bond_order": 0, "charge": -1.0, "hydrogen_bonds_accepted": 1}, {"atoms": "Si2–N1", "group": "NH₃", "length_ang": 1.97, "bond_order": 0.42, "charge": -0.77, "hydrogen_bonds_accepted": 0}, {"atoms": "Si2–N3", "group": "NH₂", "length_ang": 1.737, "bond_order": 0.76, "charge": -1.02, "hydrogen_bonds_accepted": 1}, {"atoms": "Si2–O4", "group": "OH", "length_ang": 1.661, "bond_order": 0.71, "charge": -0.9, "hydrogen_bonds_accepted": 1}, {"atoms": "Si2–O7", "group": "O(C)", "length_ang": 1.843, "bond_order": 0.47, "charge": -0.65, "hydrogen_bonds_accepted": 0}, {"atoms": "Si2–O11", "group": "OH", "length_ang": 1.661, "bond_order": 0.73, "charge": -0.94, "hydrogen_bonds_accepted": 0}], "imaginary_modes_counted_as_real_per_cm": ["49i", "10i"]}], "another_path": {"mechanism": "associative: the centre takes a new group, and the bond breaks afterwards", "points": ["the reactants' complex", {"point": "saddle 8", "what": "Between the two ends of its descents, Si2–O11 forms and H19 moves from O11 to O10.", "unstable_mode_per_cm": "120i", "that_mode_mostly_changes": ["Si2–O11"], "free_energy_at_25_C_kJ_per_mol": {"ωB97M-V": 41.1, "PBE0-D3(BJ)": 39.9, "r²SCAN-D4": 35.6, "LC-ωPBE-D3(BJ)": 39.8, "ωB97M-V in C-PCM": 58.9}, "energy_without_thermal_terms_by_ωB97M-V_kJ_per_mol": -28.6, "centre": "Si2", "centre's_charge": 1.8, "centre's_neighbours": [{"atoms": "Si2–N5", "group": "NH(Si), which leaves", "length_ang": 1.704, "bond_order": 0.79, "charge": -1.2, "hydrogen_bonds_accepted": 0}, {"atoms": "Si2–N1", "group": "NH₂", "length_ang": 1.71, "bond_order": 0.82, "charge": -1.02, "hydrogen_bonds_accepted": 1, "angle_from_the_leaving_atom": 116}, {"atoms": "Si2–N3", "group": "NH₃", "length_ang": 1.868, "bond_order": 0.53, "charge": -0.78, "hydrogen_bonds_accepted": 0, "angle_from_the_leaving_atom": 101}, {"atoms": "Si2–O4", "group": "OH", "length_ang": 1.643, "bond_order": 0.77, "charge": -0.9, "hydrogen_bonds_accepted": 0, "angle_from_the_leaving_atom": 115}, {"atoms": "Si2–O11", "group": "OH₂", "length_ang": 2.472, "bond_order": 0.15, "charge": -0.78, "hydrogen_bonds_accepted": 0, "angle_from_the_leaving_atom": 83}]}, "intermediate 2", "saddle 3", "intermediate 3", "saddle 4", "intermediate 4", "saddle 5", "intermediate 5", "saddle 6", "intermediate 6", "saddle 7", "the products' complex"]}, "other_minima": [{"point": "intermediate 7", "what": "an adduct", "molecules": "Si₂C₂H₁₃N₃O₃ + 3 H₂O", "free_energy_at_25_C_kJ_per_mol": {"ωB97M-V": -15.1, "PBE0-D3(BJ)": -18.6, "r²SCAN-D4": -21.2, "LC-ωPBE-D3(BJ)": -18.7, "ωB97M-V in C-PCM": -9.7}, "energy_without_thermal_terms_by_ωB97M-V_kJ_per_mol": -94.8, "centre": "Si2", "centre's_charge": 1.75, "centre's_neighbours": [{"atoms": "Si2–N5", "group": "NH(Si), which leaves", "length_ang": 1.73, "bond_order": 0.77, "charge": -1.18, "hydrogen_bonds_accepted": 0}, {"atoms": "Si2–N1", "group": "NH₂", "length_ang": 1.746, "bond_order": 0.75, "charge": -1.01, "hydrogen_bonds_accepted": 1, "angle_from_the_leaving_atom": 124}, {"atoms": "Si2–N3", "group": "NH₃", "length_ang": 1.963, "bond_order": 0.45, "charge": -0.77, "hydrogen_bonds_accepted": 0, "angle_from_the_leaving_atom": 92}, {"atoms": "Si2–O4", "group": "OH", "length_ang": 1.673, "bond_order": 0.7, "charge": -0.9, "hydrogen_bonds_accepted": 1, "angle_from_the_leaving_atom": 119}, {"atoms": "Si2–O10", "group": "O(C)", "length_ang": 1.858, "bond_order": 0.45, "charge": -0.64, "hydrogen_bonds_accepted": 0, "angle_from_the_leaving_atom": 88}]}], "ways_into_side_wells": [{"from": "the reactants' complex", "to": "intermediate 7", "point": "saddle 9", "what": "Between the two ends of its descents, Si2–O10 forms.", "unstable_mode_per_cm": "14i", "that_mode_mostly_changes": ["Si2–O10"], "free_energy_at_25_C_kJ_per_mol": {"ωB97M-V": 20.6, "PBE0-D3(BJ)": 14.2, "r²SCAN-D4": 10.7, "LC-ωPBE-D3(BJ)": 18.6, "ωB97M-V in C-PCM": 29.2}, "energy_without_thermal_terms_by_ωB97M-V_kJ_per_mol": -49.1, "centre": "Si2", "centre's_charge": 1.81, "centre's_neighbours": [{"atoms": "Si2–N5", "group": "NH(Si), which leaves", "length_ang": 1.705, "bond_order": 0.79, "charge": -1.2, "hydrogen_bonds_accepted": 0}, {"atoms": "Si2–N1", "group": "NH₂", "length_ang": 1.717, "bond_order": 0.79, "charge": -1.02, "hydrogen_bonds_accepted": 1, "angle_from_the_leaving_atom": 119}, {"atoms": "Si2–N3", "group": "NH₃", "length_ang": 1.85, "bond_order": 0.55, "charge": -0.79, "hydrogen_bonds_accepted": 0, "angle_from_the_leaving_atom": 105}, {"atoms": "Si2–O4", "group": "OH", "length_ang": 1.615, "bond_order": 0.83, "charge": -0.94, "hydrogen_bonds_accepted": 0, "angle_from_the_leaving_atom": 113}, {"atoms": "Si2–O10", "group": "O(C)", "length_ang": 2.823, "bond_order": 0.07, "charge": -0.67, "hydrogen_bonds_accepted": 0, "angle_from_the_leaving_atom": 84}]}], "net_reaction": {"about": "That bond's reaction with the neutral reagent, between separate molecules in the continuum with no explicit water, each at 1 mol/L but for water, which is pure. Against eight measured equilibria, ωB97M-V's net reactions are 28 kJ/mol (109%) too favourable for the four in which HF replaces a borate's OH, and 6 (47%) off on average for the rest.", "smiles": "CC(=O)O + N[Si](N)(O)N[SiH3] >> CC(=O)O[Si](N)(N)O + N[SiH3]", "free_energy_at_25_C_kJ_per_mol": {"ωB97M-V": -25.0, "PBE0-D3(BJ)": -21.2, "r²SCAN-D4": -26.2, "LC-ωPBE-D3(BJ)": -21.6, "CCSD(T)": -23.1, "ωB97M-V in C-PCM": -26.8}, "energy_without_thermal_terms_by_ωB97M-V_kJ_per_mol": -23.3}, "other_saddles_or_held_points": {"about": "These are the structures' own B3LYP-D4 energies, with no thermal terms, above the reactants' complex. None is on the paths above.", "list": [{"between": ["the products' complex", "an adduct"], "is_a_saddle": true, "energy_kJ_per_mol": 41.8, "changing_bonds_ang": ["Si–N 2.43"]}, {"between": ["the reactants' complex", "an adduct"], "is_a_saddle": true, "energy_kJ_per_mol": 44.2, "changing_bonds_ang": ["Si–O 2.30"]}]}, "starts_in_the_search": 8672, "doubts": ["Some of these results are doubtful; see the notes after them."], "series": ["Si–NHSiH₃, with NH₂ or OH on the centre, in which what changes is the number of OH groups on the centre", "Si(NH₂)₂(OH)–NHSiH₃ with each etchant"], "structures_ang": {"the separate cluster": ["N -0.468 0.579 2.081", "Si -0.015 0.574 0.437", "N 1.290 1.677 0.331", "O -1.118 1.071 -0.710", "N 0.180 -1.072 -0.034", "Si -0.251 -1.839 -1.521", "H -0.494 1.441 2.620", "H -1.112 -0.114 2.453", "H 1.650 1.953 -0.581", "H 2.042 1.643 1.017", "H -1.260 2.024 -0.802", "H 0.674 -1.667 0.631", "H -1.722 -1.955 -1.709", "H 0.326 -3.207 -1.509", "H 0.279 -1.109 -2.703"], "the reactants' complex": ["N -2.708 -0.218 1.516", "Si -1.831 -0.051 0.080", "N -1.001 1.563 0.324", "O -0.605 -1.057 -0.284", "N -2.855 -0.025 -1.272", "Si -2.575 -0.577 -2.898", "O 1.449 -0.950 1.285", "C 2.691 -1.049 1.001", "C 3.666 -0.900 2.154", "O 3.128 -1.268 -0.157", "O 1.473 -0.657 -2.208", "O 0.529 1.157 2.692", "O 0.891 1.981 -1.748", "H -3.416 -0.943 1.612", "H -2.305 0.028 2.418", "H -0.455 1.561 1.218", "H -1.661 2.347 0.376", "H 0.233 -1.058 0.294", "H -3.781 0.373 -1.111", "H -2.488 -2.057 -2.981", "H -1.310 -0.019 -3.435", "H -3.716 -0.113 -3.722", "H -0.323 1.773 -0.450", "H 3.457 0.034 2.698", "H 4.707 -0.904 1.808", "H 3.514 -1.730 2.862", "H 2.110 -0.902 -1.484", "H 0.615 -0.917 -1.823", "H -0.001 0.865 3.449", "H 0.926 0.329 2.317", "H 0.485 2.330 -2.556", "H 1.157 1.053 -1.977"], "saddle 1": ["N -1.919 0.714 0.404", "Si -0.669 0.469 -0.709", "N -0.133 2.296 -0.769", "O 0.789 -0.124 -0.257", "N -0.978 0.233 -2.377", "Si 0.075 0.362 -3.743", "O 1.067 -0.720 2.226", "C 1.190 0.163 3.150", "C 1.440 1.596 2.707", "O 1.086 -0.103 4.367", "O -1.435 -1.767 -0.490", "O -1.076 -2.348 2.149", "O 1.121 -2.600 -1.468", "H -2.212 1.642 0.696", "H -2.575 -0.007 0.681", "H 0.695 2.435 -1.360", "H -0.862 2.920 -1.135", "H 0.936 -0.315 0.735", "H -0.735 -2.278 -0.945", "H 0.609 -0.948 -4.199", "H -0.635 0.980 -4.891", "H 1.216 1.223 -3.343", "H -1.351 -2.044 0.459", "H 1.838 2.205 3.529", "H 2.120 1.631 1.844", "H 0.476 2.027 2.388", "H 0.126 2.651 0.160", "H -1.852 -0.264 -2.560", "H -0.826 -3.263 2.346", "H -0.248 -1.815 2.283", "H 1.527 -3.227 -0.851", "H 1.195 -1.724 -1.026"], "intermediate 1": ["N -0.722 1.503 0.467", "Si -0.689 -0.170 0.959", "N -1.910 0.245 2.460", "O -1.863 -1.232 0.424", "N 0.517 -0.722 2.069", "Si 1.965 -1.606 1.733", "O -1.936 -2.026 -4.048", "C -1.307 -1.385 -3.182", "C -1.181 0.125 -3.283", "O -0.746 -1.952 -2.169", "O 0.420 -0.608 -0.458", "O 2.231 1.129 -1.255", "O 1.796 2.604 1.013", "H -1.445 2.117 0.840", "H -0.624 1.685 -0.532", "H -1.545 0.955 3.104", "H -2.816 0.588 2.125", "H -1.712 -1.652 -0.442", "H -0.016 -1.151 -1.264", "H 2.561 -1.951 3.052", "H 2.976 -0.830 0.972", "H 1.726 -2.873 0.996", "H 1.111 0.040 -0.799", "H -1.666 0.508 -4.189", "H -0.118 0.412 -3.282", "H -1.640 0.588 -2.396", "H -2.110 -0.588 3.023", "H 0.338 -0.600 3.064", "H 3.109 0.720 -1.293", "H 2.246 1.709 -0.452", "H 0.870 2.238 0.950", "H 2.181 2.178 1.794"], "saddle 2": ["N 0.163 1.513 -0.319", "Si -0.470 -0.002 -0.910", "N 0.715 -1.255 -1.644", "O -0.734 0.592 -2.533", "N -2.111 -0.523 -0.723", "Si -3.380 -0.349 -1.878", "O 2.199 -0.701 1.653", "C 3.242 -0.745 0.888", "C 4.569 -0.628 1.598", "O 3.182 -0.876 -0.350", "O -0.016 -0.807 0.686", "O -1.936 2.504 1.303", "O -1.604 0.153 2.706", "H 0.443 2.222 -0.994", "H 0.807 1.510 0.471", "H 0.812 -1.158 -2.659", "H 1.664 -1.154 -1.211", "H -1.078 1.494 -2.596", "H -0.598 -0.530 1.438", "H -4.619 -0.869 -1.236", "H -3.174 -1.122 -3.131", "H -3.640 1.063 -2.266", "H -2.761 2.520 0.793", "H 4.665 -1.447 2.328", "H 5.404 -0.664 0.888", "H 4.599 0.317 2.164", "H 0.414 -2.216 -1.452", "H -2.368 -1.002 0.138", "H -1.237 2.227 0.649", "H -1.838 1.012 2.276", "H -2.444 -0.323 2.796", "H 1.128 -0.757 1.123"], "intermediate 2": ["N -0.709 2.144 -0.228", "Si -0.769 0.529 -0.963", "N 1.221 0.661 -1.122", "O -0.756 0.350 -2.651", "N -0.539 -0.865 0.049", "Si -1.782 -1.891 0.660", "O 1.858 1.218 1.749", "C 0.998 1.381 2.615", "C 1.241 1.116 4.075", "O -0.224 1.790 2.342", "O -2.511 0.422 -0.920", "O 0.263 -2.014 -3.612", "O 2.384 -2.054 -1.869", "H 0.040 2.772 -0.521", "H -1.584 2.668 -0.270", "H 1.519 1.382 -1.785", "H 1.659 -0.223 -1.423", "H -1.651 0.366 -3.023", "H -2.944 0.774 -0.130", "H -1.111 -2.935 1.484", "H -2.562 -2.593 -0.393", "H -2.756 -1.191 1.538", "H -0.385 1.931 1.313", "H 0.643 0.241 4.378", "H 2.303 0.915 4.261", "H 0.901 1.971 4.677", "H 1.623 0.901 -0.204", "H 0.405 -1.158 0.291", "H -0.135 -1.170 -3.284", "H -0.410 -2.690 -3.442", "H 2.150 -2.601 -1.104", "H 1.621 -2.148 -2.490"], "saddle 3": ["N -0.704 2.107 -0.155", "Si -0.776 0.480 -0.930", "N 1.205 0.609 -1.066", "O -0.755 0.362 -2.617", "N -0.570 -0.910 0.085", "Si -1.825 -1.925 0.698", "O 1.885 1.211 1.734", "C 1.011 1.421 2.590", "C 1.270 1.191 4.059", "O -0.189 1.832 2.302", "O -2.516 0.406 -0.902", "O 0.369 -1.892 -3.732", "O 2.355 -2.096 -1.843", "H 0.013 2.742 -0.514", "H -1.590 2.616 -0.192", "H 1.512 1.329 -1.725", "H 1.640 -0.277 -1.366", "H -1.647 0.379 -2.996", "H -2.957 0.725 -0.103", "H -1.166 -2.966 1.533", "H -2.604 -2.624 -0.358", "H -2.797 -1.204 1.561", "H -0.397 1.958 1.158", "H 0.687 0.314 4.385", "H 2.335 1.007 4.247", "H 0.922 2.053 4.647", "H 1.601 0.846 -0.141", "H 0.370 -1.211 0.332", "H -0.065 -1.088 -3.356", "H -0.305 -2.587 -3.680", "H 2.047 -2.675 -1.130", "H 1.641 -2.133 -2.525"], "intermediate 3": ["N 1.212 -0.319 0.065", "Si -0.361 -0.155 1.232", "N -1.973 0.054 2.359", "O -0.032 1.432 1.567", "N 0.187 -1.438 2.258", "Si 1.581 -2.465 2.283", "O -1.075 0.534 -2.432", "C -0.140 1.311 -2.780", "C -0.320 2.169 -4.018", "O 0.957 1.417 -2.146", "O -1.370 -0.518 -0.040", "O 1.519 3.025 -0.022", "O -1.698 -3.249 -0.363", "H 1.123 0.321 -0.760", "H 1.317 -1.256 -0.339", "H -2.563 0.802 1.981", "H -1.766 0.308 3.330", "H 0.616 1.950 1.030", "H 1.357 2.551 -0.872", "H 2.846 -1.696 2.434", "H 1.435 -3.389 3.432", "H 1.715 -3.256 1.031", "H -1.613 -2.271 -0.275", "H -1.277 1.971 -4.519", "H 0.510 1.985 -4.717", "H -0.271 3.231 -3.728", "H -2.557 -0.788 2.385", "H -1.172 -0.144 -0.951", "H 2.479 2.993 0.104", "H 2.104 -0.082 0.511", "H -2.340 -3.375 -1.077", "H -0.431 -1.653 3.040"], "saddle 4": ["N 0.954 -1.218 -1.835", "Si -0.242 0.267 -1.345", "N -1.413 1.646 -0.552", "O -1.399 -0.875 -0.894", "N 1.145 1.298 -1.061", "Si 2.585 1.181 -0.128", "O -0.335 -2.484 0.936", "C 0.311 -1.585 1.546", "C 0.894 -1.874 2.914", "O 0.511 -0.429 1.053", "O -0.652 0.641 -2.929", "O -0.462 1.725 2.335", "O -4.036 -0.337 -0.570", "H 0.436 -1.966 -2.305", "H 1.686 -0.907 -2.480", "H -2.409 1.429 -0.660", "H -1.230 1.748 0.459", "H -1.077 -1.582 -0.271", "H 0.227 2.397 2.440", "H 3.134 -0.196 -0.148", "H 3.593 2.082 -0.758", "H 2.481 1.624 1.288", "H -3.089 -0.595 -0.704", "H 0.619 -1.070 3.613", "H 0.558 -2.843 3.305", "H 1.993 -1.875 2.835", "H -1.260 2.569 -0.968", "H 0.009 0.936 1.965", "H -1.462 0.223 -3.254", "H 1.426 -1.650 -1.036", "H -4.467 -0.534 -1.415", "H 0.971 2.255 -1.376"], "intermediate 4": ["N 1.447 -1.134 -0.852", "Si 0.021 -0.402 0.297", "N -1.405 0.599 1.229", "O 1.179 0.514 1.184", "N 0.085 -1.721 1.479", "Si 1.129 -1.853 2.827", "O -1.896 0.918 -2.114", "C -0.817 1.499 -1.893", "C -0.420 2.731 -2.668", "O 0.040 1.103 -1.003", "O -1.160 -1.209 -0.678", "O 2.507 2.318 -0.737", "O -3.227 -2.467 0.548", "H 1.642 -0.560 -1.676", "H 1.186 -2.063 -1.191", "H -1.519 1.561 0.898", "H -1.187 0.658 2.226", "H 1.746 1.126 0.688", "H 1.627 1.977 -1.013", "H 2.581 -1.847 2.488", "H 0.939 -0.801 3.865", "H 0.851 -3.161 3.490", "H -2.458 -2.015 0.112", "H -1.216 3.036 -3.357", "H 0.500 2.519 -3.236", "H -0.191 3.551 -1.971", "H -2.318 0.143 1.148", "H -1.610 -0.593 -1.296", "H 3.144 1.815 -1.266", "H 2.328 -1.235 -0.341", "H -2.986 -2.501 1.486", "H -0.543 -2.506 1.328"], "saddle 5": ["N 0.250 1.252 2.079", "Si 0.346 -0.255 0.844", "N -1.612 -0.045 0.590", "O 2.066 -0.373 0.991", "N 0.600 0.981 -0.578", "Si 1.013 0.382 -2.196", "O 0.214 -1.546 -0.457", "C 0.507 -2.816 -0.435", "C 0.465 -3.484 -1.784", "O 0.805 -3.432 0.598", "O -0.017 -1.315 2.156", "O -1.457 2.415 -0.860", "O -1.799 3.319 1.558", "H 1.145 1.748 2.097", "H 0.102 0.902 3.031", "H -1.892 0.738 -0.020", "H -2.092 0.080 1.486", "H 2.333 -0.929 1.735", "H 0.247 -2.226 1.925", "H 2.135 -0.579 -2.206", "H -0.186 -0.176 -2.851", "H 1.441 1.582 -2.966", "H 1.344 1.626 -0.290", "H 0.571 -4.571 -1.688", "H -0.475 -3.234 -2.298", "H 1.289 -3.088 -2.399", "H -1.993 -0.901 0.182", "H -0.364 1.716 -0.742", "H -0.480 1.970 1.910", "H -1.401 2.971 -1.650", "H -1.693 3.087 0.580", "H -1.413 4.201 1.658"], "intermediate 5": ["N -2.058 -0.334 -0.944", "Si -0.186 -0.289 -0.533", "N 0.193 -1.277 -2.203", "O -0.407 -1.812 0.265", "N -0.499 0.662 1.128", "Si 0.035 2.368 1.204", "O 1.587 -0.359 -0.106", "C 2.643 0.166 -0.669", "C 3.927 -0.098 0.069", "O 2.600 0.828 -1.714", "O -0.081 1.209 -1.369", "O -2.552 -2.039 2.085", "O -3.162 0.462 1.409", "H -2.275 0.218 -1.778", "H -2.401 -1.284 -1.109", "H 0.285 -0.666 -3.020", "H -0.532 -1.965 -2.427", "H 0.403 -2.161 0.662", "H 0.816 1.360 -1.723", "H 1.409 2.524 0.692", "H -0.939 3.216 0.491", "H 0.025 2.735 2.643", "H -0.075 0.122 1.889", "H 3.857 0.341 1.076", "H 4.783 0.330 -0.465", "H 4.063 -1.183 0.194", "H 1.066 -1.809 -2.132", "H -1.557 0.642 1.344", "H -2.892 -1.110 1.952", "H -1.775 -2.063 1.485", "H -3.664 1.214 1.754", "H -2.639 0.053 -0.149"], "saddle 6": ["N -1.950 -0.879 -0.749", "Si -0.148 -0.660 -0.345", "N 0.382 -1.613 -1.984", "O -0.159 -2.145 0.518", "N -0.546 0.341 1.308", "Si -0.271 2.112 1.331", "O 1.656 -0.366 -0.062", "C 2.436 -0.673 0.935", "C 3.851 -0.177 0.790", "O 2.056 -1.307 1.931", "O -0.150 0.839 -1.240", "O -2.165 2.293 -2.318", "O -3.301 -0.042 1.199", "H -2.242 -0.383 -1.593", "H -2.184 -1.865 -0.889", "H -0.032 -1.207 -2.828", "H 0.110 -2.600 -1.953", "H 0.537 -2.171 1.200", "H 0.728 1.194 -1.430", "H 1.077 2.429 0.824", "H -1.340 2.771 0.559", "H -0.363 2.535 2.751", "H -0.046 -0.110 2.083", "H 4.268 -0.526 -0.166", "H 4.476 -0.519 1.623", "H 3.840 0.924 0.761", "H 1.398 -1.594 -2.117", "H -1.567 0.176 1.505", "H -2.569 2.756 -1.569", "H -1.427 1.771 -1.915", "H -3.679 -0.804 1.661", "H -2.676 -0.499 0.177"], "intermediate 6": ["N -1.291 0.632 -0.463", "Si -0.013 -0.650 -0.402", "N 1.142 0.416 -1.600", "O 1.203 -1.870 -0.278", "N -1.082 -1.704 0.972", "Si -0.958 -1.297 2.715", "O 0.713 0.326 1.022", "C 1.924 0.448 1.483", "C 2.062 1.447 2.602", "O 2.894 -0.193 1.051", "O -0.794 -1.491 -1.707", "O -1.439 -0.029 -3.964", "O -1.196 2.406 -2.521", "H -1.225 1.789 -1.711", "H -2.214 0.248 -0.667", "H 0.785 0.393 -2.559", "H 2.104 0.073 -1.634", "H 2.011 -1.531 0.151", "H -0.315 -2.291 -1.964", "H -1.844 -2.228 3.454", "H -1.424 0.087 2.914", "H 0.437 -1.505 3.145", "H -2.064 -1.668 0.676", "H 1.739 2.437 2.246", "H 1.392 1.164 3.429", "H 3.097 1.497 2.962", "H 1.183 1.403 -1.329", "H -0.799 -2.680 0.829", "H -1.378 1.168 0.400", "H -1.395 0.879 -3.595", "H -2.014 2.923 -2.474", "H -1.238 -0.599 -3.183"], "saddle 7": ["N 2.174 1.300 0.308", "Si 0.659 0.087 0.461", "N 1.212 -0.818 1.879", "O 1.441 -0.852 -0.746", "N -0.133 1.253 -1.596", "Si -1.143 2.660 -1.320", "O -0.860 -0.869 0.099", "C -2.041 -0.880 0.647", "C -2.975 -1.915 0.078", "O -2.388 -0.109 1.554", "O -0.159 1.354 1.231", "O 2.975 0.052 -2.817", "O -0.443 -2.941 2.561", "H 3.057 0.788 0.220", "H 2.246 1.889 1.142", "H 1.282 -0.269 2.736", "H -1.047 1.064 1.525", "H 0.882 -1.562 -1.092", "H 2.395 -0.266 -2.081", "H -0.343 3.693 -0.627", "H -2.324 2.256 -0.528", "H -1.632 3.249 -2.598", "H 0.144 -2.163 2.315", "H -3.111 -1.725 -0.998", "H -3.947 -1.891 0.586", "H -2.521 -2.912 0.181", "H 2.091 -1.322 1.756", "H -0.634 0.469 -2.020", "H 2.359 0.347 -3.503", "H 2.127 1.935 -0.494", "H -0.017 -3.333 3.337", "H 0.676 1.432 -2.197"], "the products' complex": ["N 2.810 0.196 1.170", "Si 0.969 -0.318 0.692", "N 1.270 -1.925 1.276", "O 1.318 0.140 -0.867", "N -0.673 0.318 -2.785", "Si -1.461 1.848 -2.496", "O -0.729 -0.847 0.210", "C -1.915 -0.561 0.660", "C -3.038 -1.282 -0.035", "O -2.121 0.239 1.588", "O 0.463 0.858 1.751", "O 2.510 2.559 -1.437", "O 0.346 -1.952 3.981", "H 3.521 -0.307 0.631", "H 3.015 0.036 2.161", "H 2.228 -2.265 1.356", "H -0.515 0.844 1.875", "H 0.574 0.129 -1.537", "H 2.081 1.695 -1.236", "H -0.438 2.910 -2.654", "H -1.975 1.836 -1.107", "H -2.593 2.141 -3.415", "H 0.670 -1.923 3.043", "H -2.979 -1.096 -1.118", "H -4.013 -0.960 0.350", "H -2.917 -2.367 0.116", "H 0.675 -2.668 0.916", "H -1.257 -0.511 -2.652", "H 1.785 3.118 -1.755", "H 2.967 1.194 0.998", "H -0.377 -1.308 4.004", "H -0.199 0.229 -3.687"], "saddle 8": ["N -1.503 0.229 -0.219", "Si -0.924 -1.345 0.110", "N -1.826 -1.585 1.728", "O -1.542 -2.698 -0.589", "N 0.696 -1.465 0.626", "Si 2.018 -2.409 0.027", "O -0.487 2.091 -2.352", "C 0.751 2.107 -2.116", "C 1.431 3.442 -1.855", "O 1.470 1.059 -2.041", "O 0.119 -1.179 -2.124", "O -0.761 0.301 3.584", "O -0.065 1.970 1.520", "H -2.477 0.431 0.012", "H -1.246 0.702 -1.092", "H -1.478 -0.926 2.464", "H -2.842 -1.449 1.658", "H -1.249 -2.899 -1.490", "H 0.644 -0.314 -2.137", "H 2.897 -1.674 -0.918", "H 1.492 -3.614 -0.654", "H 2.858 -2.821 1.181", "H -0.526 -1.088 -2.841", "H 0.903 4.265 -2.356", "H 2.486 3.422 -2.165", "H 1.403 3.630 -0.768", "H -1.687 -2.535 2.092", "H 0.936 -0.833 1.392", "H 0.045 -0.037 4.002", "H -0.450 0.971 2.926", "H -0.576 1.421 0.869", "H -0.509 2.831 1.526"], "intermediate 7": ["N -1.051 0.134 -1.464", "Si -0.409 -0.532 0.017", "N 0.166 -2.137 -0.956", "O 1.207 -0.245 0.345", "N -1.344 -1.474 1.127", "Si -2.299 -0.920 2.456", "O 0.855 2.127 1.466", "C -0.380 2.012 1.438", "C -1.294 3.054 2.020", "O -0.990 0.989 0.912", "O 2.180 -1.281 -3.042", "O 3.538 -1.295 -0.594", "O 1.047 1.283 -2.923", "H -1.358 -0.511 -2.192", "H -1.749 0.868 -1.360", "H 0.788 -1.901 -1.750", "H 0.700 -2.771 -0.355", "H 1.348 0.627 0.786", "H 1.846 -0.355 -3.066", "H -1.520 -0.173 3.477", "H -3.452 -0.071 2.060", "H -2.847 -2.138 3.113", "H -0.613 -2.683 -1.337", "H -1.953 3.440 1.227", "H -0.723 3.877 2.466", "H -1.939 2.588 2.781", "H 2.790 -1.294 -2.271", "H 4.224 -0.618 -0.491", "H 2.723 -0.898 -0.198", "H 0.297 0.942 -2.358", "H -1.358 -2.485 0.996", "H 1.571 1.843 -2.331"], "saddle 9": ["N -0.814 -0.505 -1.518", "Si -0.336 -1.350 -0.101", "N 0.579 -2.752 -0.887", "O 0.858 -0.694 0.768", "N -1.528 -2.101 0.858", "Si -2.016 -1.769 2.490", "O 0.470 1.760 1.404", "C -0.778 1.951 1.168", "C -1.294 3.368 1.317", "O -1.550 1.028 0.819", "O 2.714 -1.617 -2.357", "O 2.298 2.575 -0.452", "O 1.526 0.832 -2.486", "H -1.062 -1.061 -2.337", "H -1.511 0.224 -1.375", "H 0.958 -3.395 -0.182", "H -0.004 -3.323 -1.513", "H 0.751 0.277 1.062", "H 2.391 -0.678 -2.407", "H -0.911 -1.082 3.194", "H -3.241 -0.934 2.575", "H -2.316 -3.052 3.178", "H 1.393 -2.401 -1.452", "H -2.377 3.424 1.151", "H -0.778 4.014 0.588", "H -1.049 3.750 2.320", "H 3.512 -1.581 -1.809", "H 1.632 2.378 0.251", "H 2.163 3.509 -0.672", "H 0.678 0.449 -2.150", "H -2.168 -2.711 0.342", "H 1.812 1.466 -1.786"]}, "notes_on_the_results": {"doubts": ["For saddle 9: the surface is so flat that the vibrations don't confirm it as a saddle."]}, "run_times": ["search by a learned potential (OrbMol-v2) plus a model of solvation (32 atoms): 1,009 s on 32 vCPUs (AMD EPYC).", "convergence of saddles, with the descents to their ends, by B3LYP-D4 in C-PCM water, in PySCF, 12 runs (32 atoms): 357 to 1,556 s each on 16 vCPUs (AMD EPYC, Intel Xeon).", "relaxation of the lowest candidates by B3LYP-D4 in C-PCM water, in PySCF, 10 runs (32 atoms): 158 to 885 s each on 16 vCPUs (AMD EPYC, Intel Xeon).", "vibrations by B3LYP-D4 in C-PCM water, in PySCF, 18 runs (32 atoms): 613 to 1,202 s each on 32 vCPUs (AMD EPYC, Intel Xeon).", "def2-TZVPD single points in PySCF, in four functionals in SMD water, and in ωB97M-V also in C-PCM and a vacuum, 21 runs (32 atoms): 669 to 992 s each on 8 vCPUs (AMD EPYC, Intel Xeon).", "search by a learned potential (OrbMol-v2) plus a model of solvation, 4 runs (15 to 17 atoms): 108 to 685 s each on 16 vCPUs (AMD EPYC, Intel Xeon).", "relaxation of the lowest candidates by B3LYP-D4 in C-PCM water, in PySCF, 5 runs (7 to 17 atoms): 19 to 272 s each on 4 vCPUs (AMD EPYC).", "vibrations by B3LYP-D4 in C-PCM water, in PySCF, 3 runs (15 to 17 atoms): 123 to 216 s each on 16 vCPUs (AMD EPYC).", "search by a learned potential (OrbMol-v2) plus a model of solvation, 2 runs (7 to 8 atoms): 22 s each on 4 vCPUs (AMD EPYC).", "vibrations by B3LYP-D4 in C-PCM water, in PySCF, 2 runs (7 to 8 atoms): 32 to 50 s each on 4 vCPUs (AMD EPYC).", "def2-TZVPD single points in PySCF, in four functionals in SMD water, and in ωB97M-V also in C-PCM and a vacuum, 5 runs (7 to 17 atoms): 44 to 285 s each on 4 vCPUs (AMD EPYC)."]}